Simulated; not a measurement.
{"formula": "Ca4Al3CrSiBO14", "space_group": "P1", "property": "electric field gradients and quadrupole couplings", "method": {"name": "r²SCAN+U (U = 1 eV on Cr)", "program": "dft", "known_error": "In our tests on 74 crystals, none a known magnet or with a U, 83 quadrupole couplings lay typically 10% from the measured ones, but small ones can be far off, and in four salts with nearly degenerate d orbitals Fe's Mössbauer splittings were mostly 1.6 to 3 times too large."}, "notes": ["The gradients are for atoms at rest. Vzz is the tensor's principal value of largest size. A coupling is the size of eQVzz/h, for the isotope's tabulated quadrupole moment Q (Stone, IAEA, INDC(NDS)-0833, 2021). A site's number counts its element's sites in the structure's order.", "The gradients are those of the magnetic state, whose order, uneven filling of the orbitals or slight distortion can give a site a gradient or an asymmetry that the structure's symmetry forbids. Where it makes a site's atoms differ, the largest is given. An NQR line leaves out the hyperfine field of that order, which would split it.", "The remaining notes are on the crystal's structure and ground state.", "In our tests on oxides, the gap in r²SCAN with a U missed measured ones by 0.5 eV on average, and was about as often too wide as too narrow.", "r²SCAN+U can choose the wrong magnetic order, or give one to a crystal that really has none."], "caution": "Some of these results are doubtful; see the notes after them.", "values": {"sites": {"Ca1": {"Vzz_1e21_V_per_m2": -3.14, "asymmetry": 0.68, "isotope": "43Ca", "quadrupole_coupling_size_MHz": 3.1, "highest_NQR_line_MHz": 0.631}, "Ca2": {"Vzz_1e21_V_per_m2": -2.46, "asymmetry": 0.45, "isotope": "43Ca", "quadrupole_coupling_size_MHz": 2.43, "highest_NQR_line_MHz": 0.509}, "Ca3": {"Vzz_1e21_V_per_m2": -3.42, "asymmetry": 0.55, "isotope": "43Ca", "quadrupole_coupling_size_MHz": 3.38, "highest_NQR_line_MHz": 0.701}, "Ca4": {"Vzz_1e21_V_per_m2": -3.18, "asymmetry": 0.29, "isotope": "43Ca", "quadrupole_coupling_size_MHz": 3.14, "highest_NQR_line_MHz": 0.667}, "Al1": {"Vzz_1e21_V_per_m2": -2.55, "asymmetry": 0.71, "Vzz_axis": "towards a neighbouring O", "isotope": "27Al", "quadrupole_coupling_size_MHz": 9.04, "highest_NQR_line_MHz": 2.51}, "Al2": {"Vzz_1e21_V_per_m2": 1.81, "asymmetry": 0.63, "Vzz_axis": "at 76° to its shortest bond (to O)", "isotope": "27Al", "quadrupole_coupling_size_MHz": 6.43, "highest_NQR_line_MHz": 1.81}, "Al3": {"Vzz_1e21_V_per_m2": 1.69, "asymmetry": 0.27, "Vzz_axis": "at 77° to its shortest bond (to O)", "isotope": "27Al", "quadrupole_coupling_size_MHz": 6.0, "highest_NQR_line_MHz": 1.77}, "Cr": {"Vzz_1e21_V_per_m2": -1.22, "asymmetry": 0.62, "isotope": "53Cr", "quadrupole_coupling_size_MHz": 4.43, "highest_NQR_line_MHz": 2.36}, "Si": {"Vzz_1e21_V_per_m2": -2.68, "asymmetry": 0.08}, "B": {"Vzz_1e21_V_per_m2": -1.1, "asymmetry": 0.77, "isotope": "11B", "quadrupole_coupling_size_MHz": 1.08, "highest_NQR_line_MHz": 0.589}, "O1": {"Vzz_1e21_V_per_m2": 3.44, "asymmetry": 0.44, "isotope": "17O", "quadrupole_coupling_size_MHz": 2.13, "highest_NQR_line_MHz": 0.617}, "O2": {"Vzz_1e21_V_per_m2": 6.23, "asymmetry": 0.1, "isotope": "17O", "quadrupole_coupling_size_MHz": 3.86, "highest_NQR_line_MHz": 1.16}, "O3": {"Vzz_1e21_V_per_m2": -1.74, "asymmetry": 0.8, "isotope": "17O", "quadrupole_coupling_size_MHz": 1.08, "highest_NQR_line_MHz": 0.295}, "O4": {"Vzz_1e21_V_per_m2": 4.33, "asymmetry": 0.54, "isotope": "17O", "quadrupole_coupling_size_MHz": 2.68, "highest_NQR_line_MHz": 0.765}, "O5": {"Vzz_1e21_V_per_m2": 1.94, "asymmetry": 0.71, "isotope": "17O", "quadrupole_coupling_size_MHz": 1.2, "highest_NQR_line_MHz": 0.334}, "O6": {"Vzz_1e21_V_per_m2": 4.04, "asymmetry": 0.69, "isotope": "17O", "quadrupole_coupling_size_MHz": 2.5, "highest_NQR_line_MHz": 0.696}, "O7": {"Vzz_1e21_V_per_m2": 4.04, "asymmetry": 0.28, "isotope": "17O", "quadrupole_coupling_size_MHz": 2.5, "highest_NQR_line_MHz": 0.739}, "O8": {"Vzz_1e21_V_per_m2": 6.87, "asymmetry": 0.55, "isotope": "17O", "quadrupole_coupling_size_MHz": 4.25, "highest_NQR_line_MHz": 1.21}, "O9": {"Vzz_1e21_V_per_m2": 6.54, "asymmetry": 0.2, "isotope": "17O", "quadrupole_coupling_size_MHz": 4.05, "highest_NQR_line_MHz": 1.21}, "O10": {"Vzz_1e21_V_per_m2": 6.32, "asymmetry": 0.25, "isotope": "17O", "quadrupole_coupling_size_MHz": 3.91, "highest_NQR_line_MHz": 1.16}, "O11": {"Vzz_1e21_V_per_m2": 4.88, "asymmetry": 0.42, "isotope": "17O", "quadrupole_coupling_size_MHz": 3.02, "highest_NQR_line_MHz": 0.878}, "O12": {"Vzz_1e21_V_per_m2": 5.05, "asymmetry": 0.46, "isotope": "17O", "quadrupole_coupling_size_MHz": 3.13, "highest_NQR_line_MHz": 0.903}, "O13": {"Vzz_1e21_V_per_m2": 3.85, "asymmetry": 0.21, "isotope": "17O", "quadrupole_coupling_size_MHz": 2.38, "highest_NQR_line_MHz": 0.709}, "O14": {"Vzz_1e21_V_per_m2": 0.93, "asymmetry": 0.92, "isotope": "17O", "quadrupole_coupling_size_MHz": 0.578, "highest_NQR_line_MHz": 0.155}}}, "structure": {"cell": {"a": 4.993, "b": 7.606, "c": 7.633, "alpha": 89.37, "beta": 88.82, "gamma": 90.07}, "sites": [["Ca", "1a", 0, 0, 0], ["Ca", "1a", -0.001, 0.823, 0.5316], ["Ca", "1a", 0.0293, 0.5119, 0.8642], ["Ca", "1a", 0.9873, 0.3229, 0.3255], ["Al", "1a", 0.4678, 0.2997, 0.0371], ["Al", "1a", 0.5032, 0.1399, 0.683], ["Al", "1a", 0.509, 0.6645, 0.1741], ["Cr", "1a", 0.5453, 0.5169, 0.5474], ["Si", "1a", 0.4488, 0.0108, 0.3258], ["B", "1a", 0.5637, 0.8014, 0.8301], ["O", "1a", 0.2056, 0.5199, 0.5446], ["O", "1a", 0.2804, 0.8043, 0.8314], ["O", "1a", 0.3072, 0.492, 0.1086], ["O", "1a", 0.3021, 0.0642, 0.512], ["O", "1a", 0.3105, 0.2431, 0.8431], ["O", "1a", 0.308, 0.8237, 0.2784], ["O", "1a", 0.3219, 0.1471, 0.1849], ["O", "1a", 0.6854, 0.6574, 0.7069], ["O", "1a", 0.6962, 0.7568, 0.9997], ["O", "1a", 0.7013, 0.9667, 0.7616], ["O", "1a", 0.7008, 0.3077, 0.5795], ["O", "1a", 0.716, 0.5866, 0.3465], ["O", "1a", 0.7687, 0.0105, 0.3266], ["O", "1a", 0.8097, 0.2994, 0.0411]], "relaxed_in": "r²SCAN+U (U = 1 eV on Cr)", "starting_structure": "a calculated one from the Materials Project"}, "ground_state": {"method": "r²SCAN+U", "program": "dft", "energy_above_hull_meV_per_atom": 42, "magnetic_order": "ferromagnetic", "kind_of_order_is_decided_in_this_method": false}, "notes_on_the_results": {"notes": ["By Löwdin's projections, Al1's p orbital along the axis of Vzz holds 0.44 electrons, and the two across it 0.42 each on average; Al2's p orbital along the axis of Vzz holds 0.39 electrons, and the two across it 0.41 each on average; Al3's p orbital along the axis of Vzz holds 0.39 electrons, and the two across it 0.41 each on average. These counts move charge from anions to cations, so they compare only between sites with like neighbours, and to about 0.03 electron. In our tests an imbalance of under 0.2 electron followed the gradient poorly.", "Where the asymmetry is near 1, Vzz's sign and axis say little.", "The remaining notes are on the crystal's structure and ground state.", "The magnetic order is undecided, since the lowest states are too close to rank with confidence.", "The gap depends on the order: in r²SCAN+U and on the same k-points, another state, with opposed spins and no net moment, has a gap that is 0.16 eV wider.", "The electrons with a U may settle in several states, and this is the lowest that a search found in this cell."]}, "run_times": {"this_property": ["r²SCAN+U single point with electric field gradients (24 atoms, 128 k-points, spin-polarised): 78 s on 16 vCPUs (AMD EPYC).", "r²SCAN+U single point (24 atoms, 128 k-points, spin-polarised): 87 s on 16 vCPUs (AMD EPYC).", "Together these used 44 vCPU-minutes."]}}